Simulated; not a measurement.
{"material": "amorphous SiO₂/largely crystalline HfO₂ with an oxide layer of 75% Dy and 25% Rb", "family": "dipole layers between amorphous silica and largely crystalline hafnia", "design": {"dopant": "Rb", "codopant": "Dy", "share": 75}, "added_cations_1e14_per_cm2": {"Dy": 5.44, "Rb": 1.81}, "method": "Learned potentials made this structure. NEP89 quenched the two films, and PET-MAD relaxed them, and then, with every mass set to 25 u, melted the middle of the stack at 5000 K, held it at 3200 K for 4.5 ps, cooled it to 1400 K in 9 ps and then to 100 K, and relaxed it. r²SCAN in our DFT code at 500 eV (PAW, Γ point, dipole correction) then relaxed it for up to 12 steps, towards 0.12 eV/Å. Atoms tagged 0 stayed where the potentials put them, and those tagged 2 moved as one body. The undoped stacks' and crystalline oxides' values were calculated beforehand in our DFT code, with the same PAW files. A threshold shift is the vacuum step of a blank, which is the same stack with a layer of HfO₂, less this stack's. The learned potential is poor for open 4f shells, so it melted Y in place of Dy, and only the DFT relaxation tells the two apart. There Dy is trivalent, with its 4f electrons held in the core, so their levels are left out of the gap.", "check_against_measurements": "This method missed its check: for six elements, differences between mean shifts were 0.32 V off, where 0.25 was allowed and predicting no change gives 0.44. That supports a large change's direction, and not its size. The other quantities are unchecked. Measured with Dy alone, in other stacks: about −0.25 V from a 1 nm cap, of which an unknown share reached the interface (Van Elshocht et al., Journal of Vacuum Science and Technology B 27, 209, 2009). No measured shift was compared for Rb.", "limits": "There is no silicon channel, gate metal or fixed charge, and the layer was put at the interface by hand. The potentials have no explicit long-range electrostatics. PET-MAD's energies favour large dipoles more than r²SCAN's do, so it probably exaggerates differences between layers. The slab's free faces can set its gap. The melt's height is fixed by an assumed volume for each oxide, which the added thickness mostly repeats.", "note": "This is one small glass. Its step scatters from glass to glass by 0.6 to 1.2 V, depending on the layer, so only the mean of many is a prediction. A state's shares are as our DFT code divides it among the atoms, and another division would give other shares.", "caution": "Some of these results are doubtful; see the notes after them.", "zero_of_the_shifts": "The blank only adds HfO₂ to HfO₂, which should shift nothing, yet its vacuum step lies 0.26 ± 0.05 V from that of the stack with no layer, for an unknown cause. So the zero of these shifts is unsure by about that much, and those from the blank were mostly more negative than the measured ones.", "threshold_shift_of_all_cells_V": {"mean": -0.789, "standard_error": 0.092, "cells": 127, "mean_from_the_stack_with_no_layer": -0.521}, "r2SCAN": {"vacuum_step_hafnia_less_silica_eV": -2.266, "slab_gap_eV": 3.76, "highest_filled_state_shares": {"O": 0.95, "Si": 0.02, "Hf": 0.01, "Dy": 0.01, "Rb": 0.0}, "lowest_empty_state_shares": {"O": 0.4, "Si": 0.0, "Hf": 0.6, "Dy": 0.0, "Rb": 0.0}, "threshold_shift_V": 0.722, "largest_force_left_eV_per_angstrom": 0.094, "dopants": {"Dy": {"effective_coordination_number": 4.77, "oxygen_bond_angstrom": 2.243, "share_of_its_oxygens_on_Si": 0.52, "share_of_its_oxygens_on_Hf": 0.48}, "Rb": {"effective_coordination_number": 5.75, "oxygen_bond_angstrom": 2.866, "share_of_its_oxygens_on_Si": 0.67, "share_of_its_oxygens_on_Hf": 0.33}}, "Si_O_Si_bridges": 42, "oxygens_on_one_Si": 13, "O_O_bonds": 0}, "structure_from_the_learned_potentials": {"cell_angstrom": [10.5, 10.5, 29.0], "elements": "O Si Si Si O O O Si O O O O O O O Si O O Si Si O O Si O O Si O O Si O Si O Si O Si O O O Si O O O O O Si Si O O O Si O O O O Si O O Si O O O O O Si O Si O Si Si Si O O O O O Hf O Hf O O Hf Hf Hf Hf Hf O O O Hf O O O O Hf O Hf O O O O O O O O O O O O O Hf O Hf Hf O Hf Hf O O O O Hf Hf O O O Hf O O Hf O Hf Hf Hf O O O Hf O O O O Hf O O Dy Rb O O Dy O O O Rb O O O Dy O Dy O Dy Dy", "tags": "111010100110101011000100100011101000011111101111011010101000010100111010111121111111212121222221221212221222122122211111211122211122221122122121111111111111111111", "positions_angstrom": [[2.826, 6.161, 12.118], [6.841, 9.772, 10.213], [3.671, 6.648, 13.449], [6.634, 8.382, 7.327], [10.101, 2.422, 14.415], [3.826, 2.789, 8.642], [8.255, 10.422, 10.637], [9.465, 2.589, 8.094], [0.504, 2.255, 7.631], [10.274, 4.352, 12.553], [9.286, 9.718, 13.01], [0.215, 10.23, 7.588], [6.487, 8.554, 11.239], [9.564, 5.928, 5.907], [5.828, 0.518, 10.297], [0.152, 10.073, 5.953], [4.02, 2.177, 11.12], [0.065, 5.083, 15.021], [8.408, 1.641, 5.658], [4.251, 2.934, 7.102], [5.741, 6.997, 7.329], [5.087, 7.232, 12.85], [5.97, 5.375, 7.25], [7.142, 5.053, 6.186], [6.532, 5.886, 11.024], [5.689, 0.572, 5.92], [8.088, 7.968, 6.784], [10.138, 7.206, 8.218], [0.512, 1.963, 10.588], [1.735, 7.376, 9.924], [6.066, 4.532, 10.244], [8.391, 1.663, 7.293], [3.261, 3.48, 10.086], [6.766, 9.087, 8.769], [2.854, 0.858, 5.966], [1.548, 0.157, 5.293], [4.211, 0.313, 5.25], [1.284, 0.778, 9.769], [0.122, 7.433, 9.789], [6.688, 9.377, 15.205], [6.603, 3.077, 10.808], [10.45, 0.977, 11.775], [4.524, 4.446, 10.668], [4.683, 4.481, 6.803], [9.844, 5.914, 12.236], [6.328, 8.163, 16.228], [7.231, 6.969, 15.654], [9.688, 2.456, 9.727], [3.076, 2.492, 6.04], [0.299, 3.804, 14.028], [2.517, 4.964, 9.67], [6.43, 4.784, 8.685], [10.229, 8.856, 10.546], [9.149, 4.119, 7.698], [5.586, 7.202, 11.296], [2.651, 0.53, 7.576], [0.324, 6.943, 13.017], [9.586, 7.378, 6.684], [9.504, 0.503, 5.259], [8.792, 3.213, 5.259], [6.974, 1.133, 5.069], [9.937, 6.216, 10.633], [6.045, 9.573, 6.414], [5.624, 1.802, 11.259], [5.433, 1.809, 6.956], [8.686, 4.574, 6.204], [1.758, 2.96, 10.886], [9.6, 10.055, 11.462], [2.866, 6.343, 10.479], [1.196, 0.878, 8.21], [1.93, 3.49, 14.119], [10.424, 8.464, 5.787], [8.333, 2.502, 20.24], [2.993, 0.499, 18.458], [1.395, 2.549, 20.197], [0.98, 6.94, 14.888], [10.113, 1.264, 22.116], [2.964, 3.876, 19.702], [4.745, 7.779, 16.375], [8.497, 5.024, 19.698], [4.908, 1.393, 18.509], [9.999, 3.794, 19.858], [10.145, 8.883, 19.722], [6.554, 9.212, 19.787], [6.613, 5.043, 23.504], [1.062, 4.931, 19.294], [4.864, 8.995, 23.869], [4.825, 2.88, 20.192], [4.864, 7.627, 22.398], [1.985, 6.095, 16.579], [3.108, 3.792, 21.918], [6.612, 6.51, 22.11], [10.116, 3.792, 21.921], [10.112, 5.041, 23.507], [3.11, 1.263, 22.113], [8.289, 1.531, 18.013], [4.86, 3.745, 23.869], [1.365, 8.991, 23.87], [8.301, 8.252, 20.269], [10.112, 6.511, 22.114], [2.986, 8.291, 18.188], [1.364, 3.744, 23.881], [1.362, 0.934, 23.931], [8.362, 0.938, 23.93], [4.818, 10.458, 20.035], [8.359, 6.189, 23.928], [6.62, 3.79, 21.921], [4.864, 0.936, 23.923], [3.409, 5.742, 19.099], [4.863, 2.376, 22.397], [6.62, 9.04, 21.915], [0.98, 1.098, 18.486], [1.362, 7.626, 22.396], [1.361, 6.188, 23.928], [8.363, 7.628, 22.396], [1.585, 6.688, 18.441], [6.603, 2.792, 18.131], [2.349, 0.287, 14.301], [9.624, 0.067, 18.668], [1.445, 7.795, 20.301], [10.112, 10.288, 23.501], [3.038, 9.445, 19.86], [1.199, 10.276, 20.009], [6.001, 5.452, 18.626], [3.114, 6.512, 22.114], [6.615, 10.291, 23.5], [10.115, 9.04, 21.914], [6.844, 0.369, 18.775], [6.755, 4.003, 19.749], [10.074, 2.65, 18.157], [1.362, 2.379, 22.405], [8.364, 2.38, 22.403], [3.112, 10.288, 23.5], [8.368, 3.746, 23.88], [10.361, 7.617, 18.228], [2.756, 7.725, 14.29], [3.111, 5.04, 23.505], [6.616, 1.262, 22.11], [4.92, 7.906, 20.142], [4.864, 6.188, 23.931], [8.366, 8.994, 23.871], [4.819, 6.968, 18.321], [3.112, 9.04, 21.913], [3.378, 3.047, 17.956], [6.233, 1.056, 15.06], [8.737, 5.437, 17.039], [4.89, 0.468, 16.703], [1.098, 0.32, 16.677], [3.091, 9.81, 16.228], [4.053, 5.438, 14.426], [8.105, 1.291, 16.115], [5.755, 1.439, 12.84], [6.621, 4.538, 13.752], [8.405, 6.279, 12.864], [10.284, 8.426, 15.284], [4.318, 7.146, 10.274], [3.195, 4.11, 15.835], [6.539, 8.284, 17.931], [3.3, 1.948, 13.301], [4.519, 2.607, 14.968], [0.132, 0.358, 14.66], [8.403, 8.025, 14.08]]}, "structure_after_r2SCAN": {"cell_angstrom": [10.5, 10.5, 29.0], "elements": "O Si Si Si O O O Si O O O O O O O Si O O Si Si O O Si O O Si O O Si O Si O Si O Si O O O Si O O O O O Si Si O O O Si O O O O Si O O Si O O O O O Si O Si O Si Si Si O O O O O Hf O Hf O O Hf Hf Hf Hf Hf O O O Hf O O O O Hf O Hf O O O O O O O O O O O O O Hf O Hf Hf O Hf Hf O O O O Hf Hf O O O Hf O O Hf O Hf Hf Hf O O O Hf O O O O Hf O O Dy Rb O O Dy O O O Rb O O O Dy O Dy O Dy Dy", "tags": "111010100110101011000100100011101000011111101111011010101000010100111010111121111111212121222221221212221222122122211111211122211122221122122121111111111111111111", "positions_angstrom": [[2.669, 6.082, 12.091], [6.716, 9.776, 10.199], [3.492, 6.6, 13.412], [6.634, 8.382, 7.327], [9.758, 2.385, 14.296], [3.826, 2.789, 8.642], [8.109, 10.445, 10.658], [9.465, 2.589, 8.094], [0.504, 2.255, 7.631], [10.08, 4.265, 12.391], [9.112, 9.646, 12.959], [0.215, 10.23, 7.588], [6.292, 8.584, 11.236], [9.564, 5.928, 5.907], [5.706, 0.527, 10.186], [0.152, 10.073, 5.953], [3.94, 2.189, 11.058], [-0.077, 4.968, 14.874], [8.408, 1.641, 5.658], [4.251, 2.934, 7.102], [5.741, 6.997, 7.329], [4.918, 7.179, 12.837], [5.97, 5.375, 7.25], [7.142, 5.053, 6.186], [6.404, 5.924, 10.989], [5.689, 0.572, 5.92], [8.088, 7.968, 6.784], [10.138, 7.206, 8.218], [0.446, 1.924, 10.59], [1.59, 7.338, 9.982], [5.988, 4.546, 10.222], [8.391, 1.663, 7.293], [3.196, 3.469, 10.057], [6.766, 9.087, 8.769], [2.854, 0.858, 5.966], [1.548, 0.157, 5.293], [4.211, 0.313, 5.25], [1.25, 0.763, 9.773], [-0.008, 7.415, 9.794], [6.434, 9.238, 15.064], [6.502, 3.084, 10.806], [10.359, 0.918, 11.762], [4.437, 4.472, 10.619], [4.683, 4.481, 6.803], [9.625, 5.83, 12.139], [6.034, 8.008, 16.05], [6.973, 6.832, 15.505], [9.639, 2.424, 9.724], [3.076, 2.492, 6.04], [0.053, 3.696, 13.865], [2.399, 4.92, 9.641], [6.43, 4.784, 8.685], [10.083, 8.847, 10.51], [9.149, 4.119, 7.698], [5.426, 7.203, 11.279], [2.651, 0.53, 7.576], [0.116, 6.87, 12.896], [9.586, 7.378, 6.684], [9.504, 0.503, 5.259], [8.792, 3.213, 5.259], [6.974, 1.133, 5.069], [9.706, 6.207, 10.558], [6.045, 9.573, 6.414], [5.529, 1.787, 11.186], [5.433, 1.809, 6.956], [8.686, 4.574, 6.204], [1.688, 2.919, 10.915], [9.46, 10.026, 11.431], [2.731, 6.296, 10.461], [1.196, 0.878, 8.21], [1.656, 3.284, 13.946], [10.424, 8.464, 5.787], [7.958, 2.349, 20.021], [2.642, 0.361, 18.278], [1.013, 2.4, 19.992], [0.788, 6.846, 14.746], [9.726, 1.128, 21.89], [2.586, 3.738, 19.485], [4.445, 7.651, 16.155], [8.109, 4.855, 19.421], [4.548, 1.225, 18.302], [9.618, 3.647, 19.631], [9.765, 8.725, 19.488], [6.178, 9.043, 19.571], [6.226, 4.907, 23.279], [0.684, 4.769, 19.066], [4.478, 8.859, 23.644], [4.451, 2.724, 19.978], [4.478, 7.491, 22.173], [1.761, 5.976, 16.437], [2.722, 3.656, 21.693], [6.226, 6.374, 21.884], [9.73, 3.656, 21.696], [9.726, 4.905, 23.282], [2.724, 1.127, 21.888], [7.938, 1.368, 17.836], [4.474, 3.609, 23.644], [0.979, 8.855, 23.645], [7.931, 8.1, 20.062], [9.725, 6.375, 21.889], [2.629, 8.146, 17.972], [0.978, 3.608, 23.656], [0.976, 0.798, 23.706], [7.976, 0.802, 23.704], [4.462, 10.3, 19.829], [7.973, 6.053, 23.703], [6.233, 3.654, 21.696], [4.477, 0.8, 23.698], [3.033, 5.614, 18.981], [4.477, 2.241, 22.172], [6.234, 8.904, 21.69], [0.631, 0.951, 18.29], [0.976, 7.49, 22.17], [0.975, 6.052, 23.703], [7.977, 7.492, 22.171], [1.222, 6.538, 18.263], [6.236, 2.63, 17.905], [2.085, 0.182, 14.133], [9.27, -0.093, 18.449], [1.07, 7.646, 20.087], [9.726, 10.152, 23.276], [2.68, 9.298, 19.639], [0.832, 10.111, 19.792], [5.572, 5.264, 18.377], [2.728, 6.376, 21.888], [6.229, 10.155, 23.275], [9.728, 8.904, 21.689], [6.486, 0.198, 18.563], [6.363, 3.851, 19.505], [9.718, 2.498, 17.944], [0.976, 2.243, 22.18], [7.978, 2.245, 22.177], [2.726, 10.152, 23.275], [7.982, 3.61, 23.654], [9.981, 7.432, 18.025], [2.557, 7.708, 14.204], [2.725, 4.904, 23.28], [6.23, 1.126, 21.885], [4.542, 7.747, 19.918], [4.478, 6.052, 23.706], [7.98, 8.858, 23.646], [4.424, 6.81, 18.081], [2.726, 8.904, 21.688], [2.994, 2.899, 17.754], [5.946, 0.9, 14.904], [8.444, 5.14, 16.737], [4.542, 0.31, 16.504], [0.791, 0.194, 16.487], [2.767, 9.637, 15.991], [3.786, 5.363, 14.381], [7.805, 1.171, 15.937], [5.625, 1.334, 12.736], [6.337, 4.44, 13.693], [8.212, 6.141, 12.843], [10.087, 8.29, 15.191], [4.157, 7.14, 10.264], [2.872, 3.945, 15.663], [6.185, 8.104, 17.75], [3.055, 1.817, 13.116], [4.219, 2.478, 14.797], [-0.114, 0.335, 14.476], [8.217, 7.922, 14.01]]}, "notes_on_the_results": {"known_limit": "Where our DFT code holds a lanthanide's 4f shell in the core, it uses pslibrary's PAW files with an added f projector. That projector was set by agreement with VASP, so a repeat in VASP isn't wholly independent. "}, "run_times": ["melt and quench of 2 cells with the learned potential PET-MAD, 64 runs (162 atoms): 2,013 to 7,165 s each on 4 vCPUs (AMD EPYC, Intel Xeon).", "r²SCAN relaxation in our DFT code, 127 runs (162 atoms): 134 to 1,082 s each on 16 vCPUs (AMD EPYC, Intel Xeon).", "HSE06 single point in our DFT code, 4 runs (162 atoms): 441 to 840 s each on 16 vCPUs (AMD EPYC, Intel Xeon)."]}